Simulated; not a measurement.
{"reaction": "[Al(H₂O)₆]³⁺ + C₂H₄O₇P₂⁴⁻ ⇌ [Al(C₂H₄O₇P₂)(H₂O)₄]⁻ + 2 H₂O", "what": "Binding of C₂H₄O₇P₂⁴⁻, to give Al(III) with 1 × 1-hydroxyethane-1,1-diphosphonate, at a net charge of −1", "ligand": {"name": "1-hydroxyethane-1,1-diphosphonate", "as_a_neutral_molecule": "C₂H₈O₇P₂", "SMILES_without_its_movable_protons,_and_with_its_donors_numbered": "[O-:1]P([O-:2])(=[O:3])C(C)([O-:7])P([O-:4])([O-:5])=[O:6]"}, "about": "An equilibrium in water at 25 °C and infinite dilution, of the sort that decides what wet etches, cleans and polishes dissolve and keep in solution. A complex here has one central atom, and is given in its lowest form found, with whatever number of bound waters that has. Ions and ligands are crossed to fill series, so many of these species would really precipitate, polymerise or react further, or form too slowly to be seen, and none of that is considered.", "series": ["Binding of C₂H₄O₇P₂⁴⁻, to give M(III) with 1 × 1-hydroxyethane-1,1-diphosphonate, at a net charge of −1", "Binding of L, with a charge of −4, to give Al(III) with 1 × L, at a net charge of −1", "Binding of C₂H₄O₇P₂⁴⁻, to give Al(III) with n × 1-hydroxyethane-1,1-diphosphonate, at a net charge of +3 − 4n"], "method": {"solvent": "There are two models of the water, both inside a continuum. The fuller one gives each solute 12 explicit outer waters, beyond any that are bound to its centre. The other has no outer waters. The continuum has no hydrogen bonds, and hydrates small or highly charged ions too weakly, so without outer waters a reaction that neutralises charge is often too favourable by many powers of ten.", "structures": "The learned potential OrbMol-v2, with a cheap continuum and corrections from DFT, searched the number of bound waters, the donors, the protons' places, the shape and the conformation. The lowest forms were then relaxed in B3LYP-D4 by PySCF, in C-PCM water with SMD's radii, with def2-SVP on H to F, def2-TZVP on heavier atoms (less the main groups' f functions), and diffuse functions on N, chalcogens and halogens. They were ranked by their free energy in ωB97M-V, the main method, less 8 kJ/mol for each bound water, which is our estimate of its gain from outer waters. The lowest was given outer waters, as were any close second and any likely form with one or two more bound waters, which may last only among outer ones. The lowest of those was then taken, by that method and the potential's vibrations, or by DFT's own where those were in doubt. It's used in every method. The model with no outer waters uses the form from which that cluster was begun, which needn't be its own lowest. Except under its clusters, a species is described below as it is with no outer waters.", "outer_waters": "The learned potential searched about 250 arrangements of the outer waters on that form, and B3LYP-D4 relaxed the whole of the likeliest cluster in which the solute keeps its protons and ligands. Its vibrations are from one-sided differences of DFT's forces, less the potential's estimate of their anharmonic error. A solute X has the chemical potential of X(H₂O)₁₂, less that of (H₂O)₁₂ at a twelfth of the liquid's concentration. One minimum so stands for the liquid's many arrangements. Bound waters may come off as it relaxes, which leaves more than 12 outer ones, and those further ones are subtracted at water's own chemical potential. The solute's conformation isn't searched again among the waters, so it may keep an inner hydrogen bond that they would really open. A free ligand, or an ion with only water's ligands, usually has the mean of two or three independent searches. Any CCSD(T) value with outer waters is ωB97M-V's, plus what CCSD(T) changes in the reaction without them, in which each proton is for this counted as H₃O⁺ less H₂O. There is none if a species has another form among the waters.", "free_energies": "All methods share the terms for nuclear motion: a rigid rotor with B3LYP-D4's unscaled harmonic vibrations, from differences of its forces, with Grimme's free-rotor entropy for modes under about 100 cm⁻¹. Small imaginary wavenumbers, which waters' nearly free turns often give, count as real. The terms include the spin's multiplicity and the symmetry number, which for a complex and its clusters is that of its donors on the nearest ideal polyhedron, halved if it's chiral and its ligand isn't. A linear complex has the whole molecule's, if that is larger. Other forms, conformers and orbital degeneracy aren't counted. Solutes are at 1 mol/L, and water is the pure liquid.", "energies": "Final energies are single points by PySCF, in the def2-TZVPD basis with density fitting, in SMD's continuum of water at 25 °C, with SMD18's radii for Br and I and at least 2 Å for each metal. Elements past Kr have def2's scalar-relativistic core potentials, and there is no other relativity, no spin–orbit coupling and no counterpoise correction. The second continuum is C-PCM, with 1.2 times the van der Waals radii (1.32 Å for H, and at least 2.4 Å for metals) and no surface tensions. The values in a vacuum are on the same structures. There most ions with two or more negative charges don't bind their last electrons, which only the basis holds in.", "water": "With outer waters, a water molecule's chemical potential is the step from (H₂O)₁₂ to (H₂O)₁₃, by the means of about 16 searches of each. Without them, it's that of one molecule in the continuum, at 55.34 mol/L.", "properties": "Charges, spins and Wiberg's bond orders are of ωB97M-V's orbitals in SMD, in intrinsic atomic orbitals that are built on the free atoms' Hartree–Fock orbitals. The frontier levels are that calculation's too, where the lowest empty one is often a diffuse state, and the dipole is about the centre of mass.", "tests": "Of 464 species that were searched again with twice the starts, 13 came out over 14 kJ/mol lower with outer waters, which is 2.5 powers of ten in a constant, and 13 as much higher. The largest fall was 25 kJ/mol. Of 925 searches of outer waters on ions that had several, 1 ended over 25 kJ/mol above their middle one, or the lower of two. Such a stray is left out, but wouldn't be noticed in a complex with a ligand, which nearly always has only one. In 189 reactions with no outer waters, ωB97M-V/def2-QZVPPD was 2.9 kJ/mol from the main method on average (4.2% of their free energies' mean size). In 189 reactions with no outer waters, ωB97M-V by Psi4 was 0.9 kJ/mol from the main method on average (1.3% of their free energies' mean size).", "runs": "The runs below include those on rival forms, whose warnings needn't apply to the forms that are used."}, "results": [{"model": "with 12 outer waters", "equation": "[Al(H₂O)₆]³⁺ + C₂H₄O₇P₂⁴⁻ ⇌ [Al(C₂H₄O₇P₂)(H₂O)₄]⁻ + 2 H₂O", "known_error": "Against 553 binding constants that were measured, or follow from measured constants, ωB97M-V's values with 12 outer waters were 2.5 powers of ten off on average (50% of their mean size), with a mean error of +1.8. The other methods' average misses were: PBE0-D3(BJ) 3.3, r²SCAN-D4 2.9, CCSD(T) 2.5 (on 131). Between like-charged cases that differ only in the ion or the ligand, the 2741 changes were off by 67% of their measured mean size, and 92% of the 1754 of a power of ten or more had the right sign. Within one oxidation state, the 2708 changes were off by 67% of their measured mean size, and 92% of the 1736 of a power of ten or more had the right sign. The check of ωB97M-V, whose marks were 2 powers of ten, 50% and 85%, was missed. For the 172 with a ligand that we class, like this one, as binding by two donors, the mean error was +2.3, with a standard deviation of 1.8. For the 6 with this case's charges, the mean error was +11.4, with a standard deviation of 2.8. For the 10 with this ion, the mean error was +3.8, with a standard deviation of 4.7. For the 5 with this ligand, the mean error was +2.5, with a standard deviation of 1.8.", "scatter": "Independent searches of one solute's outer waters scatter by about 6 kJ/mol, which here is a standard deviation of about 1.3 in the value.", "log₁₀ K of binding": {"ωB97M-V": 21.2, "PBE0-D3(BJ)": 23.5, "r²SCAN-D4": 21.5}, "agreement": "The 3 methods agree in sign, and span 2.3, or 11% of ωB97M-V's value. They share the structures and the model of the water, whose errors aren't in that spread."}, {"model": "with no outer waters", "equation": "[Al(H₂O)₆]³⁺ + C₂H₄O₇P₂⁴⁻ ⇌ [Al(C₂H₅O₇P₂)(OH)(H₂O)₃]⁻ + 2 H₂O", "known_error": "Against 553 binding constants that were measured, or follow from measured constants, ωB97M-V's values with no outer waters were 9.3 powers of ten off on average (185% of their mean size), with a mean error of +9.3. The other methods' average misses were: PBE0-D3(BJ) 10.0, r²SCAN-D4 10.1, LC-ωPBE-D3(BJ) 10.4, CCSD(T) 9.1 (on 188). Between like-charged cases that differ only in the ion or the ligand, the 2741 changes were off by 121% of their measured mean size, and 93% of the 1754 of a power of ten or more had the right sign. Within one oxidation state, the 2708 changes were off by 120% of their measured mean size, and 93% of the 1736 of a power of ten or more had the right sign. The check of ωB97M-V, whose marks were 2 powers of ten, 50% and 85%, was missed. For the 172 with a ligand that we class, like this one, as binding by two donors, the mean error was +9.8, with a standard deviation of 4.6. For the 6 with this case's charges, the mean error was +37.6, with a standard deviation of 11.6. For the 10 with this ion, the mean error was +20.4, with a standard deviation of 11.9. For the 5 with this ligand, the mean error was +17.5, with a standard deviation of 4.3.", "log₁₀ K of binding": {"ωB97M-V": 49.0, "PBE0-D3(BJ)": 51.5, "r²SCAN-D4": 50.2, "LC-ωPBE-D3(BJ)": 50.7}, "agreement": "The 4 methods agree in sign, and span 2.5, or 5% of ωB97M-V's value. They share the structures and the model of the water, whose errors aren't in that spread.", "in_another_continuum": {"ωB97M-V in C-PCM": 77.0}}], "free_energy's_parts_kJ_per_mol": {"ωB97M-V energy in a vacuum": -4810.6, "ωB97M-V SMD solvation": 4540.2, "B3LYP-D4 nuclear motion, with spin and symmetry": -9.6, "total with no outer waters": -280.0, "ωB97M-V change to the model with outer waters": 158.8, "total with 12 outer waters": -121.2}, "species": [{"species": "[Al(H₂O)₆]³⁺", "spin": "singlet", "coordination_number": 6, "shape": "octahedral", "bonds_to_the_centre": [{"donor": "H₂O", "B3LYP-D4_lengths_Å": [1.901, 1.901, 1.902, 1.902, 1.902, 1.903], "ωB97M-V_bond_orders": [0.38, 0.38, 0.38, 0.38, 0.37, 0.38]}], "ωB97M-V_charges_e": {"Al": 1.6, "H₂O, on average": 0.23}, "most_positive_proton": {"on": "O", "ωB97M-V_charge_e": 0.462, "B3LYP-D4_bond_length_Å": 0.973}, "ωB97M-V_levels_eV": {"highest filled": -13.354, "lowest empty": 0.156}, "ωB97M-V_dipole_D": 2.11, "ωB97M-V_SMD_solvation_energy_kJ_per_mol": -1971.8, "B3LYP-D4_zero_point_energy_kJ_per_mol": 400.5, "B3LYP-D4_symmetric_stretch_of_the_bonds_to_the_centre_cm⁻¹": 475, "symmetry_number": 24, "searched": {"relaxations by the learned potential": 264, "constitutions ranked by DFT": 7, "forms that DFT began to relax": 2}, "its_clusters_with_outer_waters": [{"hydrogen_bonds_given_to_the_outer_waters": 12, "hydrogen_bonds_taken_from_them": 1, "ωB97M-V_charge_on_them_e": 1.05, "B3LYP-D4_bonds_to_the_centre_Å": {"H₂O": [1.897, 1.899, 1.904, 1.906, 1.91, 1.936]}, "ωB97M-V_chemical_potential_less_that_with_no_outer_waters_kJ_per_mol": -100.9}, {"hydrogen_bonds_given_to_the_outer_waters": 12, "hydrogen_bonds_taken_from_them": 1, "ωB97M-V_charge_on_them_e": 1.06, "B3LYP-D4_bonds_to_the_centre_Å": {"H₂O": [1.897, 1.903, 1.908, 1.912, 1.913, 1.917]}, "ωB97M-V_chemical_potential_less_that_with_no_outer_waters_kJ_per_mol": -102.1}, {"hydrogen_bonds_given_to_the_outer_waters": 12, "hydrogen_bonds_taken_from_them": 1, "ωB97M-V_charge_on_them_e": 1.04, "B3LYP-D4_bonds_to_the_centre_Å": {"H₂O": [1.903, 1.906, 1.907, 1.907, 1.916, 1.925]}, "ωB97M-V_chemical_potential_less_that_with_no_outer_waters_kJ_per_mol": -100.4}]}, {"species": "C₂H₄O₇P₂⁴⁻", "spin": "singlet", "the_ligands'_movable_protons_are_on": {"alcohol O": 1}, "most_positive_proton": {"on": "O", "ωB97M-V_charge_e": 0.375, "B3LYP-D4_bond_length_Å": 0.977}, "ωB97M-V_most_negative_donor's_charge_e": -1.23, "ωB97M-V_levels_eV": {"highest filled": -8.536, "lowest empty": 1.24}, "ωB97M-V_dipole_D": 9.44, "ωB97M-V_SMD_solvation_energy_kJ_per_mol": -3119.6, "B3LYP-D4_zero_point_energy_kJ_per_mol": 216.3, "symmetry_number": 1, "searched": {"relaxations by the learned potential": 264, "constitutions ranked by DFT": 2, "forms that DFT began to relax": 5}, "its_clusters_with_outer_waters": [{"hydrogen_bonds_given_to_the_outer_waters": 0, "hydrogen_bonds_taken_from_them": 15, "ωB97M-V_charge_on_them_e": -1.2, "ωB97M-V_chemical_potential_less_that_with_no_outer_waters_kJ_per_mol": -110.8}, {"hydrogen_bonds_given_to_the_outer_waters": 0, "hydrogen_bonds_taken_from_them": 14, "ωB97M-V_charge_on_them_e": -1.15, "ωB97M-V_chemical_potential_less_that_with_no_outer_waters_kJ_per_mol": -105.7}, {"hydrogen_bonds_given_to_the_outer_waters": 0, "hydrogen_bonds_taken_from_them": 15, "ωB97M-V_charge_on_them_e": -1.21, "ωB97M-V_chemical_potential_less_that_with_no_outer_waters_kJ_per_mol": -111.9}]}, {"species": "[Al(C₂H₅O₇P₂)(OH)(H₂O)₃]⁻", "spin": "singlet", "coordination_number": 6, "shape": "octahedral", "opposite_each_other": ["H₂O and OH", "H₂O and phosphoryl O of C₂H₅O₇P₂", "H₂O and phosphoryl O of C₂H₅O₇P₂"], "bonds_to_the_centre": [{"donor": "phosphoryl O of C₂H₅O₇P₂", "B3LYP-D4_lengths_Å": [1.854, 1.874], "ωB97M-V_bond_orders": [0.46, 0.44]}, {"donor": "OH", "B3LYP-D4_lengths_Å": [1.834], "ωB97M-V_bond_orders": [0.49]}, {"donor": "H₂O", "B3LYP-D4_lengths_Å": [1.968, 1.978, 1.994], "ωB97M-V_bond_orders": [0.34, 0.32, 0.32]}], "ωB97M-V_charges_e": {"Al": 1.43, "C₂H₅O₇P₂": -2.38, "H₂O, on average": 0.16, "OH": -0.54}, "the_ligands'_movable_protons_are_on": {"alcohol O": 1, "phosphoryl O": 1}, "most_positive_proton": {"on": "O", "ωB97M-V_charge_e": 0.445, "B3LYP-D4_bond_length_Å": 0.972}, "ωB97M-V_levels_eV": {"highest filled": -9.633, "lowest empty": 0.579}, "ωB97M-V_dipole_D": 24.56, "ωB97M-V_SMD_solvation_energy_kJ_per_mol": -489.6, "B3LYP-D4_zero_point_energy_kJ_per_mol": 491.5, "symmetry_number": 1, "searched": {"relaxations by the learned potential": 924, "constitutions ranked by DFT": 84, "forms that DFT began to relax": 20}, "other_forms": [{"form": "[Al(C₂H₆O₇P₂)(OH)₂(H₂O)₂]⁻", "spin": "singlet", "shape": "octahedral", "donors": {"phosphoryl O of C₂H₆O₇P₂": 2, "H₂O": 2, "OH": 2}, "the_ligands'_movable_protons_are_on": {"phosphoryl O": 2, "alcohol O": 1}, "free_energy_above_it_with_no_outer_waters_kJ_per_mol": {"ωB97M-V": 2.8, "PBE0-D3(BJ)": 1.7, "r²SCAN-D4": 0.4, "LC-ωPBE-D3(BJ)": 2.4}}, {"form": "[Al(C₂H₅O₇P₂)(OH)(H₂O)₂]⁻", "spin": "singlet", "shape": "trigonal bipyramidal", "donors": {"phosphoryl O of C₂H₅O₇P₂": 2, "H₂O": 2, "OH": 1}, "the_ligands'_movable_protons_are_on": {"alcohol O": 1, "phosphoryl O": 1}, "free_energy_above_it_with_no_outer_waters_kJ_per_mol": {"ωB97M-V": 2.0, "PBE0-D3(BJ)": -0.3, "r²SCAN-D4": 7.2, "LC-ωPBE-D3(BJ)": 0.3}}], "B3LYP-D4_harmonic_wavenumbers_cm⁻¹": "35 102 111 134 162 175 182 191 201 205 211 221 240 246 248 271 276 283 286 297 317 338 344 354 363 368 382 392 416 435 445 452 468 474 484 530 536 572 585 592 647 662 678 739 770 785 882 920 953 960 999 1015 1074 1085 1098 1143 1148 1180 1322 1378 1394 1436 1441 1567 1579 1605 2463 2668 3036 3120 3138 3637 3737 3742 3794 3812 3815 3833", "B3LYP-D4_atoms_Å": "Al 0.000 0.000 0.000; O -1.158 -0.647 -1.295; P -2.457 -1.471 -1.024; O -2.115 -2.619 -0.075; O -3.160 -1.841 -2.307; C -3.646 -0.317 -0.151; C -4.549 -1.108 0.804; O -4.453 0.327 -1.155; P -2.742 1.005 0.781; O -1.384 0.394 1.201; O -2.405 2.150 -0.268; O -3.571 1.531 1.905; H -5.012 -1.955 0.275; H -3.982 -1.503 1.659; H -5.346 -0.454 1.186; O 1.521 -0.597 -1.143; O 0.066 1.720 -0.633; O 0.108 -1.774 0.845; O 1.397 0.471 1.318; H -4.438 -0.264 -1.932; H 1.271 -0.838 -2.051; H 2.295 -0.014 -1.214; H -1.402 2.100 -0.532; H 0.383 1.816 -1.541; H 0.850 -2.328 0.556; H -0.752 -2.263 0.569; H 1.503 1.421 1.489; H 1.391 0.027 2.183", "its_clusters_with_outer_waters": [{"its_form_in_this_cluster": {"form": "[Al(C₂H₄O₇P₂)(H₂O)₄]⁻", "spin": "singlet", "shape": "octahedral", "donors": {"phosphoryl O of C₂H₄O₇P₂": 2, "H₂O": 4}, "the_ligands'_movable_protons_are_on": {"alcohol O": 1}}, "hydrogen_bonds_given_to_the_outer_waters": 6, "hydrogen_bonds_taken_from_them": 9, "ωB97M-V_charge_on_them_e": 0.0, "B3LYP-D4_bonds_to_the_centre_Å": {"phosphoryl O of C₂H₄O₇P₂": [1.838, 1.874], "H₂O": [1.911, 1.929, 1.957, 1.974]}, "ωB97M-V_chemical_potential_less_that_with_no_outer_waters_kJ_per_mol": -69.9}], "the_first_cluster's_B3LYP-D4_atoms_Å": "Al 0.000 0.000 0.000; O -0.936 -0.170 -1.573; P -2.301 -0.848 -1.857; O -2.217 -2.313 -1.435; O -2.711 -0.572 -3.295; C -3.602 0.000 -0.803; C -4.433 -1.021 -0.023; O -4.479 0.751 -1.664; P -2.791 1.192 0.364; O -1.567 0.405 0.945; O -2.298 2.402 -0.427; O -3.766 1.540 1.473; H -4.860 -1.769 -0.707; H -3.825 -1.544 0.727; H -5.256 -0.508 0.495; O 1.630 -0.362 -0.966; O 0.267 1.922 -0.362; O -0.246 -1.901 0.395; O 1.080 0.097 1.574; H -4.211 0.555 -2.581; H 1.584 -0.323 -1.961; H 2.469 0.109 -0.694; H -0.665 2.304 -0.355; H 0.578 2.095 -1.304; H 0.506 -2.474 0.078; H -1.024 -2.220 -0.138; H 1.556 0.943 1.747; H 0.765 -0.274 2.456; O -0.298 -3.651 -2.765; H -0.592 -4.548 -2.981; H -1.052 -3.229 -2.266; O 3.824 0.978 -0.268; H 4.460 0.434 0.221; H 3.456 1.606 0.393; O -1.995 2.362 -3.190; H -2.209 1.438 -3.424; H -2.162 2.397 -2.216; O -4.390 0.100 3.642; H -5.219 -0.363 3.450; H -4.195 0.631 2.823; O 0.263 -0.851 3.879; H 0.721 -1.675 4.103; H -0.672 -1.117 3.660; O -0.504 -1.597 -4.682; H -0.404 -2.412 -4.140; H -1.320 -1.181 -4.314; O 1.670 -3.328 -0.847; H 1.045 -3.519 -1.588; H 2.088 -2.485 -1.097; O 1.526 -0.175 -3.631; H 2.329 -0.376 -4.134; H 0.788 -0.694 -4.060; O -2.173 -1.418 2.934; H -2.967 -0.986 3.325; H -1.976 -0.851 2.153; O -6.274 2.457 0.980; H -6.492 2.989 1.759; H -5.352 2.137 1.146; O 2.269 2.537 1.401; H 1.515 2.679 0.787; H 2.305 3.304 1.992; O 0.768 2.398 -2.917; H 1.075 1.532 -3.269; H -0.199 2.419 -3.121"}], "run_times": ["a search by a learned potential (OrbMol-v2, with a cheap continuum), with single points by B3LYP-D4 in C-PCM water in PySCF, 2 runs (3 to 22 atoms): 18 to 154 s each on 8 vCPUs (AMD EPYC).", "relaxation of the likeliest forms by B3LYP-D4 in C-PCM water, in PySCF, 2 runs (15 to 19 atoms): 181 to 344 s each on 8 vCPUs (AMD EPYC).", "a search by a learned potential (OrbMol-v2, with a cheap continuum), with single points and forces by B3LYP-D4 in C-PCM water in PySCF (22 atoms): 209 s on 8 vCPUs (AMD EPYC).", "relaxation of the likeliest forms by B3LYP-D4 in C-PCM water, in PySCF (3 atoms): 17 s on 4 vCPUs (AMD EPYC).", "vibrations by B3LYP-D4 in C-PCM water, in PySCF (3 atoms): 5 s on 4 vCPUs (AMD EPYC).", "def2-TZVPD single points in PySCF, in four functionals in SMD water, and in ωB97M-V also in C-PCM and a vacuum, 5 runs (3 to 19 atoms): 11 to 434 s each on 4 vCPUs (AMD EPYC).", "vibrations by B3LYP-D4 in C-PCM water, in PySCF, 5 runs (15 to 28 atoms): 218 to 1,541 s each on 16 vCPUs (AMD EPYC, Intel Xeon).", "a search of outer waters by a learned potential (OrbMol-v2, with a cheap continuum), 8 runs (51 to 64 atoms): 739 to 1,449 s each on 32 vCPUs (AMD EPYC, Intel Xeon).", "relaxation with outer waters by B3LYP-D4 in C-PCM water, in PySCF, 6 runs (51 to 55 atoms): 835 to 1,481 s each on 16 vCPUs (AMD EPYC).", "vibrations with outer waters by B3LYP-D4 in C-PCM water, in PySCF, 16 runs (51 to 64 atoms): 1,519 to 3,933 s each on 32 vCPUs (AMD EPYC, Intel Xeon).", "def2-TZVPD single points in PySCF, in three functionals in SMD water, 3 runs (55 atoms): 827 to 2,255 s each on 16 vCPUs (AMD EPYC).", "a search by a learned potential (OrbMol-v2, with a cheap continuum), with single points by B3LYP-D4 in C-PCM water in PySCF, 2 runs (15 to 31 atoms): 89 to 574 s each on 16 vCPUs (AMD EPYC, Intel Xeon).", "def2-TZVPD single points in PySCF, in three functionals in SMD water, 5 runs (51 to 64 atoms): 578 to 1,472 s each on 32 vCPUs (AMD EPYC, Intel Xeon).", "relaxation of the likeliest forms by B3LYP-D4 in C-PCM water, in PySCF, 3 runs (28 atoms): 285 to 1,118 s each on 16 vCPUs (AMD EPYC).", "a search by a learned potential (OrbMol-v2, with a cheap continuum), with single points and forces by B3LYP-D4 in C-PCM water in PySCF, 2 runs (31 atoms): 703 to 864 s each on 16 vCPUs (AMD EPYC, Intel Xeon).", "def2-TZVPD single points in PySCF, in four functionals in SMD water, and in ωB97M-V also in C-PCM and a vacuum, 10 runs (22 to 28 atoms): 395 to 1,059 s each on 8 vCPUs (AMD EPYC, Intel Xeon).", "relaxation with outer waters by B3LYP-D4 in C-PCM water, in PySCF, 2 runs (64 atoms): 1,148 to 1,564 s each on 32 vCPUs (AMD EPYC, Intel Xeon)."]}